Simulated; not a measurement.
{"series": "Ions by the loss of F from TiF₃₋ₙ(OH)ₙ, in the gas", "what_changes": "the number of F ligands that OH replaces, n", "about": "These values are gathered from the members' own records, and the series may have further members that aren't given here. A pair of members is compared in the methods that have both. The methods disagree on it if two put it in opposite orders, each by more than any stated margin, and it's otherwise too close to tell if one is within that margin. Signs are counted likewise. A percentage is null where the mean size is within the margin. Agreement between methods doesn't show that they're right.", "quantities": [{"quantity": "the threshold at 0 K of dissociative attachment, with the electron on what is lost, in eV", "methods_and_checks": ["A threshold is the least energy that an electron has to bring for the parts at rest, with no barrier or resonance calculated, and a negative one means that the step gives out energy. Single points in PySCF, in a triple-zeta basis with diffuse functions (quadruple zeta for CCSD(T)), on ωB97X-D3(BJ) structures, with a shared spin–orbit shift and, unless the value is vertical, zero-point energy. A member may never have been made. Each ion has the lowest form that any start reached. Other isomers weren't searched for, and may lie lower. Thresholds of attachment aren't checked against measurements."], "members": [{"member": "e⁻ + TiF3 → TiF2 + F⁻", "ωB97M-V": 2.95, "PBE0-D3(BJ)": 2.99, "r²SCAN-D4": 3.17, "B2GP-PLYP-D3(BJ)": 2.96, "CCSD(T)": 3.13}, {"member": "e⁻ + TiF2(OH) → TiF(OH) + F⁻", "ωB97M-V": 2.99, "PBE0-D3(BJ)": 3.01, "r²SCAN-D4": 3.18, "B2GP-PLYP-D3(BJ)": 2.97, "CCSD(T)": 3.14}, {"member": "e⁻ + TiF(OH)2 → Ti(OH)2 + F⁻", "ωB97M-V": 3.0, "PBE0-D3(BJ)": 3.02, "r²SCAN-D4": 3.18, "B2GP-PLYP-D3(BJ)": 2.96, "CCSD(T)": 3.13}], "agreement": {"margin": 0.05, "all methods": {"on_each_member's_sign": {"agree": 3, "disagree": 0}, "on_each_pair's_order": {"agree": 0, "disagree": 0, "too_close_to_tell": 3}}, "PBE0-D3(BJ) against ωB97M-V": {"on_each_member's_sign": {"agree": 3, "disagree": 0}, "on_each_pair's_order": {"agree": 0, "disagree": 0, "too_close_to_tell": 3}, "mean_difference": 0.0267, "mean_absolute_difference_as_percent_of_the_mean_size": 0.9, "mean_absolute_difference_in_changes_between_members_as_percent_of_their_mean_size": null}, "r²SCAN-D4 against ωB97M-V": {"on_each_member's_sign": {"agree": 3, "disagree": 0}, "on_each_pair's_order": {"agree": 0, "disagree": 0, "too_close_to_tell": 3}, "mean_difference": 0.197, "mean_absolute_difference_as_percent_of_the_mean_size": 6.6, "mean_absolute_difference_in_changes_between_members_as_percent_of_their_mean_size": null}, "B2GP-PLYP-D3(BJ) against ωB97M-V": {"on_each_member's_sign": {"agree": 3, "disagree": 0}, "on_each_pair's_order": {"agree": 0, "disagree": 0, "too_close_to_tell": 3}, "mean_difference": -0.0167, "mean_absolute_difference_as_percent_of_the_mean_size": 0.8, "mean_absolute_difference_in_changes_between_members_as_percent_of_their_mean_size": null}, "CCSD(T) against ωB97M-V": {"on_each_member's_sign": {"agree": 3, "disagree": 0}, "on_each_pair's_order": {"agree": 0, "disagree": 0, "too_close_to_tell": 3}, "mean_difference": 0.153, "mean_absolute_difference_as_percent_of_the_mean_size": 5.1, "mean_absolute_difference_in_changes_between_members_as_percent_of_their_mean_size": null}}}, {"quantity": "the threshold at 0 K of dissociative ionisation, in eV", "methods_and_checks": ["A threshold is the least energy that an electron has to bring for the parts at rest, with no barrier or resonance calculated, and a negative one means that the step gives out energy. Single points in PySCF, in a triple-zeta basis with diffuse functions (quadruple zeta for CCSD(T)), on ωB97X-D3(BJ) structures, with a shared spin–orbit shift and, unless the value is vertical, zero-point energy. A member may never have been made. Each ion has the lowest form that any start reached. Other isomers weren't searched for, and may lie lower. The check that follows covers only the members that are marked as within it. On 16 measured thresholds of dissociative ionisation (of halomethanes, three hydrides and three carbonyls), ωB97M-V is off by a mean of 0.25 eV (2.1%), which passes the limit of 3% that was set beforehand, as do its trends."], "members": [{"member": "e⁻ + TiF3 → TiF2⁺ + F + 2 e⁻", "ωB97M-V": 14.13, "PBE0-D3(BJ)": 14.1, "r²SCAN-D4": 14.33, "B2GP-PLYP-D3(BJ)": 14.2, "CCSD(T)": 14.35}, {"member": "e⁻ + TiF2(OH) → TiF(OH)⁺ + F + 2 e⁻", "ωB97M-V": 13.58, "PBE0-D3(BJ)": 13.53, "r²SCAN-D4": 13.76, "B2GP-PLYP-D3(BJ)": 13.63, "CCSD(T)": 13.8}], "agreement": {"margin": 0.05, "all methods": {"on_each_member's_sign": {"agree": 2, "disagree": 0}, "on_each_pair's_order": {"agree": 1, "disagree": 0}}, "PBE0-D3(BJ) against ωB97M-V": {"on_each_member's_sign": {"agree": 2, "disagree": 0}, "on_each_pair's_order": {"agree": 1, "disagree": 0}, "mean_difference": -0.04, "mean_absolute_difference_as_percent_of_the_mean_size": 0.3, "mean_absolute_difference_in_changes_between_members_as_percent_of_their_mean_size": 3.6}, "r²SCAN-D4 against ωB97M-V": {"on_each_member's_sign": {"agree": 2, "disagree": 0}, "on_each_pair's_order": {"agree": 1, "disagree": 0}, "mean_difference": 0.19, "mean_absolute_difference_as_percent_of_the_mean_size": 1.4, "mean_absolute_difference_in_changes_between_members_as_percent_of_their_mean_size": 3.6}, "B2GP-PLYP-D3(BJ) against ωB97M-V": {"on_each_member's_sign": {"agree": 2, "disagree": 0}, "on_each_pair's_order": {"agree": 1, "disagree": 0}, "mean_difference": 0.06, "mean_absolute_difference_as_percent_of_the_mean_size": 0.4, "mean_absolute_difference_in_changes_between_members_as_percent_of_their_mean_size": 3.6}, "CCSD(T) against ωB97M-V": {"on_each_member's_sign": {"agree": 2, "disagree": 0}, "on_each_pair's_order": {"agree": 1, "disagree": 0}, "mean_difference": 0.22, "mean_absolute_difference_as_percent_of_the_mean_size": 1.6, "mean_absolute_difference_in_changes_between_members_as_percent_of_their_mean_size": 0.0}}}, {"quantity": "the threshold at 0 K of dissociative attachment, with the electron on what remains, in eV", "methods_and_checks": ["A threshold is the least energy that an electron has to bring for the parts at rest, with no barrier or resonance calculated, and a negative one means that the step gives out energy. Single points in PySCF, in a triple-zeta basis with diffuse functions (quadruple zeta for CCSD(T)), on ωB97X-D3(BJ) structures, with a shared spin–orbit shift and, unless the value is vertical, zero-point energy. A member may never have been made. Each ion has the lowest form that any start reached. Other isomers weren't searched for, and may lie lower. Thresholds of attachment aren't checked against measurements."], "members": [{"member": "e⁻ + TiF3 → TiF2⁻ + F", "ωB97M-V": 5.22, "PBE0-D3(BJ)": 5.37, "r²SCAN-D4": 5.62, "B2GP-PLYP-D3(BJ)": 5.32, "CCSD(T)": 5.37}, {"member": "e⁻ + TiF2(OH) → TiF(OH)⁻ + F", "note": "In the reference determinant of B2GP-PLYP-D3(BJ), TiF(OH)⁻ is a mixture of spins (⟨S²⟩ is 1.01, against 0.75 for a pure doublet), which makes B2GP-PLYP-D3(BJ) less sure.", "ωB97M-V": 5.56, "PBE0-D3(BJ)": 5.67, "r²SCAN-D4": 5.94, "B2GP-PLYP-D3(BJ)": 5.69, "CCSD(T)": 5.69}], "agreement": {"margin": 0.05, "all methods": {"on_each_member's_sign": {"agree": 2, "disagree": 0}, "on_each_pair's_order": {"agree": 1, "disagree": 0}}, "PBE0-D3(BJ) against ωB97M-V": {"on_each_member's_sign": {"agree": 2, "disagree": 0}, "on_each_pair's_order": {"agree": 1, "disagree": 0}, "mean_difference": 0.13, "mean_absolute_difference_as_percent_of_the_mean_size": 2.4, "mean_absolute_difference_in_changes_between_members_as_percent_of_their_mean_size": 11.8}, "r²SCAN-D4 against ωB97M-V": {"on_each_member's_sign": {"agree": 2, "disagree": 0}, "on_each_pair's_order": {"agree": 1, "disagree": 0}, "mean_difference": 0.39, "mean_absolute_difference_as_percent_of_the_mean_size": 7.2, "mean_absolute_difference_in_changes_between_members_as_percent_of_their_mean_size": 5.9}, "B2GP-PLYP-D3(BJ) against ωB97M-V": {"on_each_member's_sign": {"agree": 2, "disagree": 0}, "on_each_pair's_order": {"agree": 1, "disagree": 0}, "mean_difference": 0.115, "mean_absolute_difference_as_percent_of_the_mean_size": 2.1, "mean_absolute_difference_in_changes_between_members_as_percent_of_their_mean_size": 8.8}, "CCSD(T) against ωB97M-V": {"on_each_member's_sign": {"agree": 2, "disagree": 0}, "on_each_pair's_order": {"agree": 1, "disagree": 0}, "mean_difference": 0.14, "mean_absolute_difference_as_percent_of_the_mean_size": 2.6, "mean_absolute_difference_in_changes_between_members_as_percent_of_their_mean_size": 5.9}}}]}